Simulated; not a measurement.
{"formula": "ThPS", "space_group": "P4/nmm", "property": "surface energy and work function", "of": {"face": "(0 0 1)", "termination": "S, with Th at 0.84 Å beneath it as cut"}, "method": {"name": "r²SCAN on a slab", "program": "dft", "known_error": "In our r²SCAN tests, work functions were 0.2 eV too low on average and up to 0.7 (37 faces of 16 crystals), and five elements' mean surface energies within 21% of measurement; compounds' are untested."}, "notes": ["The surface stress is rough: in our test on one face of a metal, it went from 0.8 to 1.9 N/m with the mesh and the thickness.", "The cut breaks 12.7 Th–S (3.01 Å) bonds per nm², for the two new faces together.", "The slab is bare and stoichiometric. A learned potential (PET-OMat) chose its cut and starting positions, from which r²SCAN relaxed it. A reconstruction may have been missed, and no other thickness was tried.", "The values leave out spin–orbit coupling.", "The remaining notes are on the crystal's structure and ground state.", "A real form can lie above another if it is made at high pressure or temperature. DFT can also misrank two forms, as r²SCAN puts rutile above anatase, and hcp Co above bcc."], "caution": "The crystal's structure or ground state is in some doubt; see the notes after the results.", "structure": {"origin_choice": 2, "cell": {"a": 3.972, "c": 8.223}, "sites": [["Th", "2c", 0.25, 0.25, 0.266], ["P", "2a", 0.75, 0.25, 0], ["S", "2c", 0.25, 0.25, 0.6316]], "relaxed_in": "r²SCAN", "starting_structure": "a calculated one from the Materials Project", "slab": {"atoms": 12, "thickness_A": 16.4, "surface_cell": {"a": 3.97, "b": 3.97, "gamma": 90.0}}}, "values": {"surface_energy_J_per_m2": 0.48, "work_function_eV": 3.78, "tensile_surface_stress_averaged_over_directions_N_per_m": 2.2, "outer_atoms_move_out_from_slab_middle_A": {"S": 0.06}}, "ground_state": {"method": "r²SCAN", "program": "dft", "energy_above_hull_meV_per_atom": 30, "magnetic_order": "none"}, "notes_on_the_results": {"notes": ["The remaining notes are on the crystal's structure and ground state.", "Another structure of this formula, one built by analogy with a form of PaPS, in space group I4/mmm, lies 9 meV per atom below the crystal."]}, "run_times": {"this_property": ["The learned potential PET-OMat, first guess at the structure, which DFT may not use (6 atoms): 8 s on 4 vCPUs (AMD EPYC).", "The learned potential PET-OMat, screening and relaxations of candidate slabs, 3 runs (at most 112 atoms): from 49 s (1 face) to 2.0 min (12 faces) on 16 vCPUs (AMD EPYC), summing to 3.8 min.", "r²SCAN relaxation in a fixed cell, 4 runs (cell with vacuum): from 10 s (12 atoms, 100 k-points, 4 steps) to 6.6 min (48 atoms, 20 k-points, 16 steps) on 16 vCPUs (Intel Xeon), summing to 8.5 min.", "r²SCAN single point, 4 runs: from 17 s (6 atoms, 1,568 k-points) to 66 s (6 atoms, 1,596 k-points) on 4 vCPUs (Intel Xeon), summing to 2.5 min.", "r²SCAN single point, 4 runs: from 25 s (12 atoms, 714 k-points) to 4.7 min (48 atoms, 42 k-points, cell with vacuum) on 16 vCPUs (Intel Xeon), summing to 6.4 min.", "Together these used 5.2 vCPU-hours.", "These runs were for 4 cuts of its faces together."]}}